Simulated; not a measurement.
{"formula": "BaCaAg", "space_group": "I4mm", "property": "Bader charges", "method": {"name": "r²SCAN, with Bader's analysis of the density", "program": "our DFT code", "known_error": "In our tests on over 100 crystals, our DFT code's and VASP's mean charges of an element differed by 0.01 e in the median, and by about 0.3 e at most, in perchlorates, where our DFT code's match a calculation with all the electrons."}, "notes": ["A Bader charge is not an oxidation state: in a salt it's usually smaller, and in an alloy it also counts how the atoms share the space.", "Our own script averages the atoms' charges, and gives any maximum of the density on a bond between two like atoms of a non-metal or metalloid to those atoms.", "Electrons between the atoms, as in an electride, count as an atom's unless the density has a maximum there."], "values": {"mean_charges_e": {"Ba": 0.86, "Ca": 0.78, "Ag": -1.64}, "mean_basin_volumes_Å3": {"Ba": 36.5, "Ca": 29.7, "Ag": 43.9}}, "structure": {"cell": {"a": 3.935, "c": 14.217}, "sites": [["Ba", "2a", 0, 0, 0], ["Ca", "2a", 0, 0, 0.2625], ["Ag", "2a", 0, 0, 0.6522]], "relaxed_in": "r²SCAN", "starting_structure": "a calculated one from the Alexandria database"}, "ground_state": {"method": "r²SCAN", "program": "our DFT code", "energy_above_hull_meV_per_atom": 51, "magnetic_order": "none"}, "notes_on_the_results": {"notes": ["The remaining notes are on the crystal's structure and ground state.", "Another structure of this formula, one from Alexandria in space group P2_1/c, lies 18 meV per atom below the crystal."]}, "run_times": {"this_property": ["Our DFT code, r²SCAN single point with Bader charges (3 atoms, 1,944 k-points): 20 s on 4 vCPUs (AMD EPYC)."]}}